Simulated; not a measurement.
{"formula": "Na2Be2Si3O9", "space_group": "Pnma", "property": "effective masses", "method": {"name": "r²SCAN without spin–orbit coupling or phonons, as the bare bands' conductivity masses, averaged over each edge's carriers at 300 K", "program": "The DFT code and BoltzTraP2 26.3.1", "known_error": "We have no test on bands as narrow as its holes', whose masses depend strongly on the functional, and whose real carriers often hop as small polarons, while in our tests the electrons' masses of 12 semiconductors were 8% off HSE06's."}, "notes": ["A carrier's mass is the harmonic mean over directions.", "The distance to the next band is the least at one k-point, among the states within 0.1 eV of the edge.", "A density-of-states mass gives the effective density of states at 300 K, and can lie under the conductivity mass where a band isn't parabolic.", "The remaining notes are on the crystal's structure and ground state.", "The gap in r²SCAN is typically 20 to 30% too narrow, by our tests."], "values": {"electron_mass_mₑ": 0.52, "electron_masses_by_direction_mₑ": {"along a": 0.51, "along b": 0.52, "along c": 0.53}, "electron_density_of_states_mass_mₑ": 0.51, "effective_density_of_conduction_states_at_300_K_per_cm3": 9.3e+18, "conduction_bottom_at": "Γ", "distance_to_the_next_conduction_band_eV": 1.03, "hole_mass_mₑ": 4.6, "hole_masses_by_direction_mₑ": {"along b": 3.5, "along a": 3.7, "along c": 11}, "hole_density_of_states_mass_mₑ": 4.1, "effective_density_of_valence_states_at_300_K_per_cm3": 2.1e+20, "valence_top_at": "Γ", "distance_to_the_next_valence_band_eV": 0.0}, "structure": {"cell": {"a": 11.758, "b": 9.42, "c": 6.812}, "sites": [["Na", "8d", 0.1509, 0.0306, 0.1536], ["Be", "8d", 0.0697, 0.0591, 0.5945], ["Si", "4c", 0.0037, 0.25, 0.9007], ["Si", "4c", 0.2541, 0.25, 0.4741], ["Si", "4c", 0.4375, 0.25, 0.1701], ["O", "4c", 0.0261, 0.25, 0.1416], ["O", "4c", 0.3066, 0.25, 0.2488], ["O", "4c", 0.3639, 0.25, 0.6232], ["O", "8d", 0.0406, 0.6092, 0.545], ["O", "8d", 0.0534, 0.1034, 0.8184], ["O", "8d", 0.1875, 0.1031, 0.498]], "relaxed_in": "r²SCAN", "starting_structure": "a calculated one from the Materials Project"}, "ground_state": {"method": "r²SCAN", "program": "dft", "energy_above_hull_meV_per_atom": 5, "magnetic_order": "none"}, "run_times": {"this_property": ["r²SCAN single point with band energies, 5 runs (64 atoms, 12 k-points): from 18 s (bands at 20 k-points) to 1.9 min (bands at 320 k-points) on 16 vCPUs (AMD EPYC), summing to 6.5 min.", "BoltzTraP2, band interpolation and Boltzmann transport (64 atoms, 10 bands, 268 irreducible k-points): 3 s on 4 vCPUs (AMD EPYC).", "Together these used 1.7 vCPU-hours."]}}